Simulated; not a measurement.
{"formula": "BaLaAuS3", "space_group": "Cmcm", "property": "phonon spectrum", "method": {"name": "harmonic phonons by finite displacements in r²SCAN+rVV10", "program": "Our DFT code for the forces and phonopy 4.13 for the interpolation, with our own scripts for the force constants and sums", "known_error": "In our tests of r²SCAN, 11 of 136 crystals with a measured structure had an imaginary mode, and in 7 crystals whose lowest mode was at 20i to 73i cm⁻¹, VASP's lay within 9 cm⁻¹ of it."}, "notes": ["The force constants are from frozen waves at 6 distinct wavevectors, on a superlattice that is at least 8 Å across.", "The LO–TO splitting is from Born charges and ε∞ found by perturbation theory in our DFT code with r²SCAN.", "The optical frequencies at Γ are without the shift of the longitudinal modes.", "The zone's boundary is listed only where a wave doubles the cell.", "The dispersion's lines are in the reciprocal axes of the conventional cell, and run from Γ up to the wave that doubles the primitive cell. A point with * is interpolated, which is least sure for the lowest branches, and can make a real mode imaginary. At ζ = 0 the longitudinal modes have their shift for that direction. On a superlattice under 10 Å across, a low mode with * can be off by half or more, as one was in our test of HfVGe.", "A negative frequency is an imaginary one.", "Wavevectors q are in the reciprocal axes of the conventional cell. After ≡ comes the shortest equivalent one.", "The values leave out spin–orbit coupling.", "The remaining notes are on the crystal's structure and ground state.", "The gap in r²SCAN+rVV10 is typically 20 to 30% too narrow, by our tests."], "caution": "Some of these results are doubtful; see the notes after them.", "structure": {"cell": {"a": 4.206, "b": 13.653, "c": 10.687}, "sites": [["Ba", "4c", 0, 0.2531, 0.25], ["La", "4a", 0, 0, 0], ["Au", "4c", 0, 0.5342, 0.25], ["S", "4c", 0, 0.9215, 0.25], ["S", "8f", 0, 0.3591, 0.5608]], "relaxed_in": "r²SCAN+rVV10", "starting_structure": "a calculated one, made by putting other elements into a structure from the Materials Project or the Crystallography Open Database and relaxing it with the learned potential PET-OMat"}, "values": {"has_imaginary_modes": null, "highest_frequency_cm-1": 281, "optical_frequencies_at_gamma_cm-1": [19, 22, 40, 51, 57, 59, 63, 66, 68, 74, 84, 91, 95, 113, 137, 165, 167, 174, 179, 184, 198, 206, 206, 206, 206, 220, 227, 241, 250, 253, 265, 275, 279], "highest_longitudinal_frequency_at_gamma_cm-1": 280, "frequencies_at_zone_boundary_cm-1": {"q = (1, 0, 0) ≡ (0, 1, 0)": [-6, 16, 23, 40, 44, 47, 54, 57, 59, 68, 69, 70, 72, 76, 83, 103, 108, 151, 167, 168, 175, 176, 181, 196, 204, 207, 207, 208, 225, 230, 239, 259, 268, 275, 277, 278], "q = (0, 0, 1/2)": [19, 19, 24, 24, 40, 40, 45, 45, 57, 57, 73, 73, 80, 80, 107, 107, 111, 111, 166, 166, 182, 182, 200, 200, 206, 206, 208, 208, 228, 228, 256, 256, 268, 268, 280, 280], "q = (1, 0, 1/2) ≡ (0, 1, 1/2)": [20, 20, 36, 36, 46, 46, 55, 55, 63, 63, 69, 69, 78, 78, 91, 91, 124, 124, 167, 167, 179, 179, 191, 191, 207, 207, 208, 208, 219, 219, 254, 254, 272, 272, 278, 278], "q = (1/2, 1/2, 0)": [36, 42, 42, 46, 49, 51, 55, 55, 75, 76, 83, 83, 90, 101, 111, 124, 126, 139, 176, 179, 184, 186, 195, 201, 211, 216, 227, 228, 233, 244, 245, 246, 246, 266, 268, 272], "q = (1/2, 1/2, 1/2)": [39, 39, 43, 43, 51, 51, 55, 55, 78, 78, 83, 83, 100, 100, 116, 116, 130, 130, 178, 178, 185, 185, 198, 198, 213, 213, 232, 232, 234, 234, 247, 247, 259, 259, 269, 269]}, "dispersion_cm-1": {"(ζ, 0, 0)": {"ζ = 0": [0, 0, 0, 22, 25, 40, 51, 57, 59, 63, 66, 68, 74, 84, 91, 95, 113, 137, 165, 174, 179, 184, 198, 204, 206, 206, 206, 220, 227, 241, 250, 253, 262, 265, 275, 279], "ζ = 1/2*": [36, 42, 42, 45, 50, 51, 55, 55, 75, 75, 83, 84, 90, 104, 105, 124, 132, 136, 176, 179, 184, 187, 196, 200, 211, 215, 226, 228, 234, 239, 245, 246, 252, 266, 268, 272], "ζ = 1": [-6, 16, 23, 40, 44, 47, 54, 57, 59, 68, 69, 70, 72, 76, 83, 103, 108, 151, 167, 168, 175, 176, 181, 196, 204, 207, 207, 208, 225, 230, 239, 259, 268, 275, 277, 278]}, "(0, ζ, 0)": {"ζ = 0": [0, 0, 0, 19, 22, 40, 51, 57, 59, 63, 66, 68, 74, 84, 91, 95, 127, 137, 165, 167, 174, 179, 184, 198, 206, 206, 206, 220, 227, 241, 250, 253, 262, 271, 275, 279], "ζ = 1/2*": [13, 15, 22, 37, 38, 41, 43, 56, 60, 61, 67, 69, 75, 79, 83, 102, 119, 145, 166, 167, 174, 178, 183, 197, 203, 206, 207, 218, 221, 238, 240, 261, 263, 273, 275, 279], "ζ = 1": [-6, 16, 23, 40, 44, 47, 54, 57, 59, 68, 69, 70, 72, 76, 83, 103, 108, 151, 167, 168, 175, 176, 181, 196, 204, 207, 207, 208, 225, 230, 239, 259, 268, 275, 277, 278]}, "(0, 0, ζ)": {"ζ = 0": [0, 0, 0, 19, 22, 40, 56, 57, 59, 63, 66, 68, 75, 84, 91, 97, 113, 137, 165, 167, 179, 184, 198, 203, 206, 206, 206, 206, 227, 241, 247, 253, 265, 275, 279, 280], "ζ = 1/4*": [11, 14, 21, 25, 28, 36, 52, 55, 55, 59, 67, 75, 76, 83, 92, 102, 112, 129, 165, 166, 180, 183, 199, 201, 206, 206, 206, 208, 226, 235, 251, 258, 263, 275, 278, 281], "ζ = 1/2": [19, 19, 24, 24, 40, 40, 45, 45, 57, 57, 73, 73, 80, 80, 107, 107, 111, 111, 166, 166, 182, 182, 200, 200, 206, 206, 208, 208, 228, 228, 256, 256, 268, 268, 280, 280]}}, "density_of_states": {"bin_width_cm-1": 20, "percent_of_modes": [1, 7, 15, 8, 8, 6, 4, 0, 5, 11, 9, 8, 7, 10, 0], "percent_imaginary": "<0.1"}, "mean_frequency_cm-1": null, "zero_point_energy_meV_per_atom": null, "vibrational_entropy_J_per_K_mol_atoms": null, "isochoric_heat_capacity_J_per_K_mol_atoms": null}, "ground_state": {"method": "r²SCAN+rVV10", "program": "our DFT code", "energy_above_hull_meV_per_atom": 27, "magnetic_order": "none"}, "notes_on_the_results": {"notes": ["It isn't settled whether any mode is imaginary. The lowest calculated mode is 6i cm⁻¹ at the zone-boundary point q = (1, 0, 0) ≡ (0, 1, 0). That mode's stiffness is within the calculation's noise of zero. It has 46% of its kinetic energy on Ba, 25% on La, 15% on S and 14% on Au, and moves the atoms mostly along c. Ba moves furthest.", "The sums over the modes don't count as values, since they need every mode to be real, which is in doubt. With every imaginary mode taken as a real one of the same size, the sums over the zone give a mean frequency of 147 cm⁻¹, a zero-point energy of 27.3 meV per atom, and at 298 K an entropy of 39.6 and a heat capacity of 23.7 J/(K·mol of atoms). The lowest gap in the spectrum runs from 151 to 165 cm⁻¹."]}, "run_times": {"this_property": ["Our DFT code, r²SCAN+rVV10 single point (12 atoms, 96 k-points): 21 s on 4 vCPUs (AMD EPYC).", "Our DFT code, r²SCAN+rVV10 single point, 55 runs: from 8 s (12 atoms, 96 k-points) to 33 s (24 atoms, 48 k-points) on 16 vCPUs (AMD EPYC), summing to 21 min.", "Our DFT code, r²SCAN DFPT permittivity and Born charges with their ground state (12 atoms, 81 k-points, further k-points of its own for the field's response): 73 s on 4 vCPUs (Intel Xeon 6975P-C).", "phonopy, phonon spectrum and thermal properties from given force constants (12 atoms): 2 s on 4 vCPUs (AMD EPYC).", "phonopy, phonon density of states from given force constants (12 atoms): 2 s on 4 vCPUs (AMD EPYC).", "phonopy, phonon dispersion from given force constants (12 atoms): 1 s on 4 vCPUs (AMD EPYC).", "Together these used 5.6 vCPU-hours."]}}